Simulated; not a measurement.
{"material": "amorphous SiO₂/largely crystalline HfO₂ with an oxide layer of 50% Be and 50% Mg, at 10.9×10¹⁴ cations/cm²", "family": "thinner and thicker dipole layers between amorphous silica and largely crystalline hafnia", "design": {"dopant": "Be", "codopant": "Mg", "share": 50, "cations": 12}, "added_cations_1e14_per_cm2": {"Be": 5.44, "Mg": 5.44}, "method": "Learned potentials made this structure. NEP89 quenched the two films, and PET-MAD relaxed them, and then, with every mass set to 25 u, melted the middle of the stack at 5000 K, held it at 3200 K for 4.5 ps, cooled it to 1400 K in 9 ps and then to 100 K, and relaxed it. r²SCAN at 500 eV (PAW, Γ point, dipole correction) then relaxed it for up to 12 steps, towards 0.12 eV/Å. Atoms tagged 0 stayed where the potentials put them, and those tagged 2 moved as one body. The undoped stacks' and crystalline oxides' values were calculated beforehand in the DFT code, with the same PAW files. A threshold shift is the vacuum step of a blank, which is the same stack with a layer of HfO₂, less this stack's. The blank's layer has as many cations as this one. What HSE06 adds to the blank is taken from a blank with eight. No cell was tested for whether bonds still join the silica to the hafnia.", "check_against_measurements": "At this dose the method failed its check. With La, Al and Y, mean shifts from the blank were 0.37 V off, where predicting no shift gives 0.29, though the three came out in the measured order. From the stack with no layer, which wasn't the check's zero, they were 0.20 V off. The measured values were interpolated or scaled from other doses, and the other elements and quantities are unchecked at this one. No measured shift was compared for Be. Measured with Mg alone, in other stacks: −0.2 V (Ritzenthaler et al., ICICDT 2015) and −0.5 V (Sato et al., VLSI Symposium 2008), both at unknown doses.", "limits": "There is no silicon channel, gate metal or fixed charge, and the layer was put at the interface by hand. The potentials have no explicit long-range electrostatics. PET-MAD's energies favour large dipoles more than r²SCAN's do, so it probably exaggerates differences between layers. The slab's free faces can set its gap. The melt's height is fixed by an assumed volume for each oxide, which the added thickness mostly repeats.", "note": "This is one small glass. Its step scatters from glass to glass by 0.6 to 1.2 V, depending on the layer, so only the mean of many is a prediction. A state's shares are as the DFT code divides it among the atoms, and another division would give other shares.", "zero_of_the_shifts": "The blank only adds HfO₂ to HfO₂, which should shift nothing, yet its vacuum step lies 0.41 ± 0.05 V from that of the stack with no layer, for an unknown cause. So the zero of these shifts is unsure by about that much, and those from the blank were mostly more negative than the measured ones. This layer's mean shift is negative from the blank and positive from the stack with no layer, so the calculation doesn't show which way it moves a threshold.", "threshold_shift_of_all_cells_V": {"mean": -0.399, "standard_error": 0.084, "cells": 128, "mean_from_the_stack_with_no_layer": 0.011}, "r2SCAN": {"vacuum_step_hafnia_less_silica_eV": -1.942, "slab_gap_eV": 3.686, "highest_filled_state_shares": {"O": 0.93, "Si": 0.02, "Hf": 0.0, "Mg": 0.01, "Be": 0.03}, "lowest_empty_state_shares": {"O": 0.42, "Si": 0.0, "Hf": 0.57, "Mg": 0.01, "Be": 0.0}, "threshold_shift_V": 0.706, "largest_force_left_eV_per_angstrom": 0.603, "dopants": {"Be": {"effective_coordination_number": 3.17, "oxygen_bond_angstrom": 1.6, "share_of_its_oxygens_on_Si": 0.59, "share_of_its_oxygens_on_Hf": 0.41}, "Mg": {"effective_coordination_number": 4.89, "oxygen_bond_angstrom": 2.078, "share_of_its_oxygens_on_Si": 0.48, "share_of_its_oxygens_on_Hf": 0.52}}, "Si_O_Si_bridges": 40, "oxygens_on_one_Si": 16, "O_O_bonds": 0}, "structure_from_the_learned_potentials": {"cell_angstrom": [10.5, 10.5, 28.0], "elements": "O Si O O Si Si O O O O O Si O Si O Si O O Si O O O O Si Si O Si O Si O Si O O O Si Si O O Si O O O Si O Si O Si Si Si O O O Si Si O O O Si O O O O O O O Si O O O O O O O O O Hf Hf O O O O O O O O Hf O O O O O O O Hf O O O O O O Hf Hf O O O O Hf O Hf Hf O O O Hf Hf O O O O Hf O O O Hf O Hf O O O Hf Hf Hf O Hf O Hf O Hf Hf Hf Hf O O Hf Mg Be Mg O Mg Be O Be O Be Be Mg Be O O O O O O O O O Mg Mg", "tags": "100000110010011000101101101111001010101110010001001100001110001000001010212211122222122112221212211112211111122111121221112122222222221111221111111111111111111111111111", "positions_angstrom": [[8.641, 9.576, 9.603], [5.124, 1.172, 6.14], [5.323, 3.706, 8.478], [8.865, 1.651, 5.843], [7.66, 2.62, 6.362], [10.136, 1.412, 6.813], [7.663, 4.842, 14.432], [3.655, 0.328, 10.444], [8.237, 4.099, 6.11], [4.528, 6.225, 8.484], [7.371, 6.933, 17.216], [8.641, 9.618, 7.97], [7.549, 8.554, 5.119], [4.575, 1.473, 11.211], [3.265, 2.532, 11.306], [0.167, 6.698, 8.504], [8.772, 8.165, 7.268], [3.753, 8.69, 8.945], [2.852, 9.948, 9.32], [9.89, 0.076, 7.692], [9.017, 3.335, 10.221], [5.026, 1.115, 12.653], [0.75, 8.021, 7.708], [8.298, 4.302, 11.31], [9.222, 5.275, 14.025], [2.434, 0.303, 8.004], [6.742, 6.789, 10.919], [6.166, 7.718, 9.68], [2.435, 3.906, 10.948], [3.358, 4.656, 9.915], [5.025, 7.752, 8.529], [9.002, 6.321, 5.3], [5.814, 1.863, 10.216], [10.246, 2.674, 7.842], [8.442, 9.249, 11.287], [6.013, 2.256, 8.675], [7.856, 7.771, 11.555], [3.163, 4.462, 7.081], [10.311, 2.626, 9.554], [0.396, 10.13, 14.666], [7.526, 5.434, 10.445], [3.552, 1.296, 5.76], [1.809, 5.321, 6.779], [9.674, 6.726, 14.427], [9.44, 5.14, 6.328], [1.423, 5.681, 8.332], [2.34, 0.419, 6.394], [1.796, 0.485, 14.434], [8.935, 7.883, 5.66], [7.305, 10.165, 7.246], [3.706, 6.666, 13.663], [2.321, 1.343, 15.733], [4.047, 4.688, 8.473], [1.264, 8.144, 6.159], [5.156, 1.198, 7.778], [0.493, 4.634, 6.058], [5.653, 6.33, 11.982], [6.757, 3.634, 13.783], [0.062, 1.157, 10.214], [9.471, 5.82, 7.806], [0.996, 1.225, 5.989], [10.416, 8.448, 5.255], [7.213, 3.468, 12.235], [2.024, 6.709, 5.912], [6.22, 2.295, 5.65], [6.49, 9.203, 6.198], [7.465, 2.416, 7.966], [5.609, 8.139, 7.053], [10.465, 7.058, 10.029], [2.268, 9.375, 5.872], [1.094, 3.423, 10.184], [5.518, 10.246, 5.463], [4.37, 5.085, 22.831], [8.428, 5.077, 18.936], [6.854, 10.334, 21.064], [8.329, 3.334, 22.451], [8.94, 7.039, 18.601], [5.504, 8.536, 19.251], [1.534, 1.607, 13.259], [1.604, 3.331, 21.065], [4.372, 8.583, 22.828], [6.851, 3.335, 21.068], [9.576, 3.342, 20.863], [4.372, 1.584, 22.828], [4.756, 8.192, 16.766], [5.739, 5.085, 21.358], [4.329, 10.336, 20.871], [5.558, 3.04, 17.012], [10.115, 4.074, 14.755], [1.604, 6.83, 21.067], [1.93, 1.579, 22.878], [9.624, 1.586, 22.817], [5.877, 0.122, 17.198], [0.491, 5.081, 21.35], [0.082, 8.553, 19.281], [7.184, 8.585, 22.879], [1.929, 5.078, 22.88], [0.35, 10.116, 17.258], [8.161, 8.983, 18.319], [5.559, 1.57, 19.33], [1.493, 1.975, 17.438], [0.494, 8.58, 21.348], [4.326, 6.836, 20.873], [5.349, 5.051, 19.129], [2.961, 9.894, 14.054], [8.214, 1.468, 18.471], [7.204, 1.621, 16.624], [9.348, 4.922, 12.401], [6.771, 8.847, 16.578], [0.494, 1.58, 21.347], [7.185, 1.583, 22.878], [8.235, 10.424, 15.992], [2.325, 4.588, 15.206], [9.522, 10.347, 18.758], [4.428, 3.111, 18.757], [1.93, 8.582, 22.879], [2.032, 7.979, 15.713], [6.853, 6.834, 21.069], [1.607, 10.331, 21.062], [4.135, 4.158, 15.76], [1.322, 7.375, 12.516], [4.89, 5.649, 16.668], [9.622, 5.086, 22.824], [9.22, 3.245, 18.705], [9.624, 8.582, 22.819], [8.33, 6.832, 22.452], [4.324, 3.339, 20.873], [9.577, 6.835, 20.863], [7.182, 5.084, 22.881], [3.075, 3.33, 22.457], [8.33, 10.332, 22.449], [5.741, 1.583, 21.357], [9.58, 10.334, 20.863], [3.076, 10.33, 22.454], [10.475, 6.707, 17.443], [3.906, 8.34, 14.855], [2.544, 6.482, 18.107], [4.434, 6.895, 18.409], [3.076, 6.83, 22.457], [5.742, 8.584, 21.356], [4.496, 10.297, 18.741], [8.249, 3.468, 16.828], [0.246, 1.649, 19.184], [1.427, 8.247, 17.626], [6.841, 5.003, 17.366], [4.907, 5.786, 13.134], [0.529, 8.11, 14.21], [7.717, 10.356, 12.108], [1.337, 3.568, 13.85], [0.418, 7.774, 11.314], [0.308, 3.761, 17.585], [2.354, 6.309, 12.789], [3.12, 1.38, 18.58], [9.693, 3.257, 16.028], [0.022, 10.067, 10.245], [1.748, 0.993, 11.409], [9.965, 0.224, 15.854], [2.172, 4.735, 12.317], [10.169, 1.779, 16.203], [5.22, 4.324, 13.917], [5.897, 9.103, 14.698], [2.924, 3.618, 17.48], [10.069, 9.186, 11.544], [2.954, 9.051, 18.568], [1.526, 9.646, 10.172], [6.847, 2.215, 14.617], [6.474, 0.205, 13.493], [1.425, 5.273, 16.919]]}, "structure_after_r2SCAN": {"cell_angstrom": [10.5, 10.5, 28.0], "elements": "O Si O O Si Si O O O O O Si O Si O Si O O Si O O O O Si Si O Si O Si O Si O O O Si Si O O Si O O O Si O Si O Si Si Si O O O Si Si O O O Si O O O O O O O Si O O O O O O O O O Hf Hf O O O O O O O O Hf O O O O O O O Hf O O O O O O Hf Hf O O O O Hf O Hf Hf O O O Hf Hf O O O O Hf O O O Hf O Hf O O O Hf Hf Hf O Hf O Hf O Hf Hf Hf Hf O O Hf Mg Be Mg O Mg Be O Be O Be Be Mg Be O O O O O O O O O Mg Mg", "tags": "100000110010011000101101101111001010101110010001001100001110001000001010212211122222122112221212211112211111122111121221112122222222221111221111111111111111111111111111", "positions_angstrom": [[8.718, 9.58, 9.603], [5.124, 1.172, 6.14], [5.323, 3.706, 8.478], [8.865, 1.651, 5.843], [7.66, 2.62, 6.362], [10.136, 1.412, 6.813], [7.206, 5.247, 13.952], [3.466, 0.354, 10.417], [8.237, 4.099, 6.11], [4.528, 6.225, 8.484], [6.581, 7.233, 16.73], [8.641, 9.618, 7.97], [7.549, 8.554, 5.119], [4.473, 1.446, 11.161], [3.211, 2.546, 11.37], [0.167, 6.698, 8.504], [8.772, 8.165, 7.268], [3.753, 8.69, 8.945], [2.766, 9.889, 9.298], [9.89, 0.076, 7.692], [9.013, 3.323, 10.186], [4.884, 0.986, 12.576], [0.75, 8.021, 7.708], [8.222, 4.366, 11.123], [8.767, 5.695, 13.746], [2.434, 0.303, 8.004], [6.737, 6.884, 10.781], [6.247, 7.847, 9.56], [2.392, 3.889, 10.889], [3.387, 4.611, 9.91], [5.025, 7.752, 8.529], [9.002, 6.321, 5.3], [5.736, 1.814, 10.193], [10.246, 2.674, 7.842], [8.405, 9.28, 11.266], [6.013, 2.256, 8.675], [7.809, 7.813, 11.536], [3.163, 4.462, 7.081], [10.316, 2.594, 9.526], [-0.372, 10.535, 14.17], [7.577, 5.573, 10.272], [3.552, 1.296, 5.76], [1.809, 5.321, 6.779], [9.172, 7.188, 13.932], [9.44, 5.14, 6.328], [1.423, 5.681, 8.332], [2.34, 0.419, 6.394], [1.05, 0.839, 14.069], [8.935, 7.883, 5.66], [7.305, 10.165, 7.246], [3.517, 6.784, 13.537], [1.654, 1.328, 15.493], [4.047, 4.688, 8.473], [1.264, 8.144, 6.159], [5.156, 1.198, 7.778], [0.493, 4.634, 6.058], [5.527, 6.46, 11.702], [6.365, 3.943, 13.4], [0.085, 1.13, 10.185], [9.471, 5.82, 7.806], [0.996, 1.225, 5.989], [10.416, 8.448, 5.255], [6.973, 3.661, 11.924], [2.024, 6.709, 5.912], [6.22, 2.295, 5.65], [6.49, 9.203, 6.198], [7.465, 2.416, 7.966], [5.609, 8.139, 7.053], [10.422, 7.072, 10.014], [2.268, 9.375, 5.872], [1.114, 3.4, 10.045], [5.518, 10.246, 5.463], [3.566, 5.422, 22.259], [7.643, 5.416, 18.442], [6.05, 10.671, 20.492], [7.525, 3.672, 21.879], [8.16, 7.369, 18.07], [4.725, 8.914, 18.646], [0.924, 2.096, 13.033], [0.8, 3.668, 20.493], [3.568, 8.92, 22.256], [6.047, 3.673, 20.496], [8.772, 3.68, 20.291], [3.568, 1.921, 22.256], [3.892, 8.552, 16.224], [4.935, 5.422, 20.786], [3.525, 10.674, 20.299], [4.799, 3.457, 16.432], [9.616, 4.672, 14.764], [0.8, 7.168, 20.495], [1.126, 1.916, 22.306], [8.82, 1.924, 22.245], [5.0, 0.466, 16.641], [-0.313, 5.419, 20.778], [-0.694, 8.878, 18.727], [6.38, 8.923, 22.307], [1.125, 5.416, 22.308], [-0.54, 10.362, 16.68], [7.353, 9.3, 17.829], [4.76, 1.946, 18.727], [0.74, 2.333, 16.963], [-0.31, 8.918, 20.776], [3.522, 7.174, 20.301], [4.533, 5.378, 18.617], [2.138, 10.319, 13.312], [7.436, 1.778, 17.95], [6.351, 1.968, 16.179], [9.277, 4.888, 12.303], [5.917, 9.122, 16.182], [-0.31, 1.918, 20.775], [6.381, 1.921, 22.306], [7.384, 10.764, 15.422], [1.642, 5.297, 14.474], [8.726, 10.658, 18.212], [3.625, 3.474, 18.143], [1.126, 8.92, 22.307], [1.384, 8.491, 15.166], [6.049, 7.171, 20.497], [0.803, 10.669, 20.49], [3.436, 4.714, 15.136], [1.263, 7.492, 12.462], [4.162, 6.035, 16.251], [8.819, 5.424, 22.252], [8.441, 3.575, 18.213], [8.82, 8.92, 22.247], [7.526, 7.17, 21.88], [3.52, 3.677, 20.301], [8.773, 7.173, 20.291], [6.378, 5.421, 22.309], [2.271, 3.668, 21.885], [7.526, 10.67, 21.877], [4.937, 1.921, 20.785], [8.776, 10.672, 20.291], [2.272, 10.668, 21.882], [9.652, 7.07, 16.857], [3.242, 8.706, 14.258], [1.704, 6.768, 17.438], [3.551, 7.266, 17.885], [2.272, 7.168, 21.885], [4.938, 8.922, 20.784], [3.634, 10.643, 18.174], [7.503, 3.806, 16.382], [-0.538, 1.923, 18.64], [0.627, 8.57, 17.04], [6.054, 5.336, 16.967], [4.682, 6.048, 12.825], [0.001, 8.576, 13.601], [7.65, 10.431, 11.989], [0.483, 4.026, 13.259], [0.545, 7.884, 11.154], [-0.392, 4.125, 17.279], [2.0, 6.235, 13.012], [2.297, 1.787, 18.157], [8.908, 3.589, 15.638], [-0.028, 10.068, 10.19], [1.734, 0.943, 11.534], [9.214, 0.568, 15.358], [1.955, 4.824, 12.104], [9.468, 2.147, 15.706], [4.816, 4.556, 13.505], [5.285, 9.191, 14.251], [2.184, 3.908, 16.676], [10.031, 9.225, 11.58], [2.154, 9.29, 18.081], [1.425, 9.451, 10.087], [6.462, 2.579, 14.251], [6.401, 0.194, 13.382], [0.463, 5.616, 16.179]]}, "run_times": ["melt and quench of 2 cells with the learned potential PET-MAD, 64 runs (168 atoms): 2,767 to 6,503 s each on 4 vCPUs (AMD EPYC, Intel Xeon).", "r²SCAN relaxation, 128 runs (168 atoms): 121 to 727 s each on 16 vCPUs (AMD EPYC, Intel Xeon).", "HSE06 single point, 4 runs (168 atoms): 395 to 955 s each on 16 vCPUs (AMD EPYC, Intel Xeon)."]}